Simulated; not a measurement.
{"series": "Loss of Cl from AsClZ2 as a radical, in the gas", "what_changes": "the ligand Z, which stays", "about": "These values are gathered from the members' own records, and the series may have further members that aren't given here. A pair of members is compared in the methods that have both. The methods disagree on it if two put it in opposite orders, each by more than any stated margin, and it's otherwise too close to tell if one is within that margin. Signs are counted likewise. A percentage is null where the mean size is within the margin. Agreement between methods doesn't show that they're right.", "quantities": [{"quantity": "the reaction's enthalpy at 298 K, in kJ/mol", "methods_and_checks": ["Single points, in Gaussian bases, on PBE0-D3(BJ) structures, with shared vibrational and spin–orbit terms. CCSD(T) is in a triple-zeta basis, with MP2's correction to quadruple zeta. A member may never have been made. The check that follows covers only the members that are marked as within it. On 36 measured main-group bond enthalpies (nearly all to H, halogens or alkyls, and none of them to Ga or In), ωB97M-V is off by a mean of 10 kJ/mol (3.1%), and passes the marks that were set beforehand."], "members": [{"member": "AsH2Cl (Z = H)", "note": "It's within the check.", "ωB97M-V": 307.2, "PBE0-D3(BJ)": 309.2, "r²SCAN-D4": 305.9, "ωB97M(2)": 307.2, "CCSD(T)": 297.2}, {"member": "AsMe2Cl (Z = Me)", "note": "It's within the check.", "ωB97M-V": 338.0, "PBE0-D3(BJ)": 337.5, "r²SCAN-D4": 336.0, "ωB97M(2)": 339.2, "CCSD(T)": 329.0}, {"member": "AsCl3 (Z = Cl)", "note": "It's within the check.", "ωB97M-V": 305.9, "PBE0-D3(BJ)": 308.0, "r²SCAN-D4": 309.4, "ωB97M(2)": 307.1, "CCSD(T)": 297.3}], "agreement": {"margin": 4.0, "all methods": {"on_each_member's_sign": {"agree": 3, "disagree": 0}, "on_each_pair's_order": {"agree": 2, "disagree": 0, "too_close_to_tell": 1}}, "PBE0-D3(BJ) against ωB97M-V": {"on_each_member's_sign": {"agree": 3, "disagree": 0}, "on_each_pair's_order": {"agree": 2, "disagree": 0, "too_close_to_tell": 1}, "mean_difference": 1.2, "mean_absolute_difference_as_percent_of_the_mean_size": 0.5, "mean_absolute_difference_in_changes_between_members_as_percent_of_their_mean_size": 8.1}, "r²SCAN-D4 against ωB97M-V": {"on_each_member's_sign": {"agree": 3, "disagree": 0}, "on_each_pair's_order": {"agree": 2, "disagree": 0, "too_close_to_tell": 1}, "mean_difference": 0.0667, "mean_absolute_difference_as_percent_of_the_mean_size": 0.7, "mean_absolute_difference_in_changes_between_members_as_percent_of_their_mean_size": 17.1}, "ωB97M(2) against ωB97M-V": {"on_each_member's_sign": {"agree": 3, "disagree": 0}, "on_each_pair's_order": {"agree": 2, "disagree": 0, "too_close_to_tell": 1}, "mean_difference": 0.8, "mean_absolute_difference_as_percent_of_the_mean_size": 0.3, "mean_absolute_difference_in_changes_between_members_as_percent_of_their_mean_size": 3.7}, "CCSD(T) against ωB97M-V": {"on_each_member's_sign": {"agree": 3, "disagree": 0}, "on_each_pair's_order": {"agree": 2, "disagree": 0, "too_close_to_tell": 1}, "mean_difference": -9.2, "mean_absolute_difference_as_percent_of_the_mean_size": 2.9, "mean_absolute_difference_in_changes_between_members_as_percent_of_their_mean_size": 4.4}}}, {"quantity": "the length of the bond that breaks, in Å", "methods_and_checks": ["Relaxed in PBE0-D3(BJ), in the DFT code. On 33 measured gas-phase bond lengths, PBE0-D3(BJ) is off by a mean of 0.009 Å (0.5%), and passes the marks that were set beforehand."], "members": [{"member": "AsH2Cl (Z = H)", "PBE0-D3(BJ)": 2.188}, {"member": "AsMe2Cl (Z = Me)", "PBE0-D3(BJ)": 2.203}, {"member": "AsCl3 (Z = Cl)", "PBE0-D3(BJ)": 2.168}]}]}